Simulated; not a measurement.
{"formula": "NbFe4P2", "space_group": "P4_2/mnm", "property": "Bader charges", "method": {"name": "r²SCAN, with Bader's analysis of the density", "program": "our DFT code", "known_error": "In our tests on over 100 crystals, our DFT code's and VASP's mean charges of an element differed by 0.01 e in the median, and by about 0.3 e at most, in perchlorates, where our DFT code's match a calculation with all the electrons."}, "notes": ["A Bader charge is not an oxidation state: in a salt it's usually smaller, and in an alloy it also counts how the atoms share the space.", "Our own script averages the atoms' charges, and gives any maximum of the density on a bond between two like atoms of a non-metal or metalloid to those atoms.", "Electrons between the atoms, as in an electride, count as an atom's unless the density has a maximum there.", "The remaining notes are on the crystal's structure and ground state.", "r²SCAN puts the magnetic metals Cr, Fe and Co too low in energy beside many of their compounds, so one that has been made can seem unstable, most of all where that element is among its competing phases.", "r²SCAN can give a metal moments that are too large, or that the real one lacks, and can choose the wrong order."], "values": {"mean_charges_e": {"Nb": 1.36, "Fe": 0.22, "P": -1.12}, "mean_basin_volumes_Å3": {"Nb": 13.7, "Fe": 10.3, "P": 14.9}}, "structure": {"cell": {"a": 6.831, "c": 3.637}, "sites": [["Nb", "2a", 0, 0, 0], ["Fe", "8i", 0.1606, 0.5912, 0], ["P", "4f", 0.2879, 0.2879, 0]], "relaxed_in": "r²SCAN", "starting_structure": "a calculated one, made by putting other elements into a structure from the Materials Project or the Crystallography Open Database and relaxing it with the learned potential PET-OMat"}, "ground_state": {"method": "r²SCAN", "program": "our DFT code", "energy_above_hull_meV_per_atom": 73, "magnetic_order": "ferromagnetic"}, "run_times": {"this_property": ["Our DFT code, r²SCAN single point with Bader charges (14 atoms, 504 k-points, spin-polarised): 31 s on 16 vCPUs (AMD EPYC)."]}}